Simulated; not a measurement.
{"series": "Loss of Et from SbEtZ2 as a radical, in the gas", "what_changes": "the ligand Z, which stays", "about": "These values are gathered from the members' own records, and the series may have further members that aren't given here. A pair of members is compared in the methods that have both. The methods disagree on it if two put it in opposite orders, each by more than any stated margin, and it's otherwise too close to tell if one is within that margin. Signs are counted likewise. A percentage is null where the mean size is within the margin. Agreement between methods doesn't show that they're right.", "quantities": [{"quantity": "the reaction's enthalpy at 298 K, in kJ/mol", "methods_and_checks": ["Single points, in Gaussian bases, on PBE0-D3(BJ) structures, with shared vibrational and spin–orbit terms. CCSD(T) is in a triple-zeta basis, with MP2's correction to quadruple zeta. A member may never have been made. The check that follows covers only the members that are marked as within it. On 36 measured main-group bond enthalpies (nearly all to H, halogens or alkyls, and none of them to Ga or In), ωB97M-V is off by a mean of 10 kJ/mol (3.1%), and passes the marks that were set beforehand."], "members": [{"member": "SbH2Et (Z = H)", "note": "It's within the check.", "ωB97M-V": 222.8, "PBE0-D3(BJ)": 219.2, "r²SCAN-D4": 201.9, "ωB97M(2)": 231.6, "CCSD(T)": 226.8}, {"member": "SbMe2Et (Z = Me)", "note": "It's within the check.", "ωB97M-V": 232.4, "PBE0-D3(BJ)": 226.3, "r²SCAN-D4": 209.9, "ωB97M(2)": 241.2, "CCSD(T)": 236.8}, {"member": "SbEt3 (Z = Et)", "note": "It's within the check.", "ωB97M-V": 233.8, "PBE0-D3(BJ)": 226.9, "r²SCAN-D4": 210.2, "ωB97M(2)": 241.8, "CCSD(T)": 237.2}, {"member": "SbEtCl2 (Z = Cl)", "note": "It's within the check.", "ωB97M-V": 234.4, "PBE0-D3(BJ)": 229.0, "r²SCAN-D4": 212.6, "ωB97M(2)": 243.7, "CCSD(T)": 239.8}], "agreement": {"margin": 4.0, "all methods": {"on_each_member's_sign": {"agree": 4, "disagree": 0}, "on_each_pair's_order": {"agree": 3, "disagree": 0, "too_close_to_tell": 3}}, "PBE0-D3(BJ) against ωB97M-V": {"on_each_member's_sign": {"agree": 4, "disagree": 0}, "on_each_pair's_order": {"agree": 3, "disagree": 0, "too_close_to_tell": 3}, "mean_difference": -5.5, "mean_absolute_difference_as_percent_of_the_mean_size": 2.4, "mean_absolute_difference_in_changes_between_members_as_percent_of_their_mean_size": 29.3}, "r²SCAN-D4 against ωB97M-V": {"on_each_member's_sign": {"agree": 4, "disagree": 0}, "on_each_pair's_order": {"agree": 3, "disagree": 0, "too_close_to_tell": 3}, "mean_difference": -22.2, "mean_absolute_difference_as_percent_of_the_mean_size": 9.6, "mean_absolute_difference_in_changes_between_members_as_percent_of_their_mean_size": 24.3}, "ωB97M(2) against ωB97M-V": {"on_each_member's_sign": {"agree": 4, "disagree": 0}, "on_each_pair's_order": {"agree": 3, "disagree": 0, "too_close_to_tell": 3}, "mean_difference": 8.72, "mean_absolute_difference_as_percent_of_the_mean_size": 3.8, "mean_absolute_difference_in_changes_between_members_as_percent_of_their_mean_size": 10.8}, "CCSD(T) against ωB97M-V": {"on_each_member's_sign": {"agree": 4, "disagree": 0}, "on_each_pair's_order": {"agree": 3, "disagree": 0, "too_close_to_tell": 3}, "mean_difference": 4.3, "mean_absolute_difference_as_percent_of_the_mean_size": 1.9, "mean_absolute_difference_in_changes_between_members_as_percent_of_their_mean_size": 17.7}}}, {"quantity": "the length of the bond that breaks, in Å", "methods_and_checks": ["Relaxed in PBE0-D3(BJ), in the DFT code. On 33 measured gas-phase bond lengths, PBE0-D3(BJ) is off by a mean of 0.009 Å (0.5%), and passes the marks that were set beforehand."], "members": [{"member": "SbH2Et (Z = H)", "PBE0-D3(BJ)": 2.169}, {"member": "SbMe2Et (Z = Me)", "PBE0-D3(BJ)": 2.167}, {"member": "SbEt3 (Z = Et)", "PBE0-D3(BJ)": 2.174}, {"member": "SbEtCl2 (Z = Cl)", "PBE0-D3(BJ)": 2.154}]}]}